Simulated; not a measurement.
{"formula": "Fe6CoPt", "space_group": "P4/mmm", "property": "relaxed structure and formation energy", "method": {"name": "r²SCAN", "program": "dft", "known_error": "On magnetic metals in our tests, it missed measured formation enthalpies by 0.08 eV per atom and volumes by 2% on average. Its competing phases and elements may have used any of our builds. Put on one zero, their energies agreed within 0.13 meV per atom in nine of ten, but about one magnetic run in fifty ended in another state."}, "notes": ["A learned potential took the relaxation's first steps, and DFT finished it. No distortion of lower symmetry was looked for, except any that an order of spins or orbitals brings, so the crystal may be unstable against one.", "The values with spin–orbit coupling rest on a further run, with no atom moved and the spins started along c. All the others leave it out.", "The hull is built from a list of measured and predicted phases of these elements, in the same method. Most of those were relaxed by a learned potential and then loosely by DFT, which in a few left the potential's cell as it was.", "In our tests the cohesive energies of 22 transition metals missed by 0.4 eV per atom on average, and a compound carries its elements' errors in proportion.", "The states at the Fermi level are averaged over about 0.1 eV.", "A label such as Fe1 counts that element's sites, in the structure's order.", "The formation energy is relative to ferromagnetic bcc Fe, ferromagnetic fcc Co (lower in r²SCAN than its usual form) and fcc Pt.", "Our list of phases has no other structure of this formula, so none was compared.", "r²SCAN puts the magnetic metals Cr, Fe and Co too low in energy beside many of their compounds, so one that has been made can seem unstable, most of all where that element is among its competing phases. In our tests, the formation energies of CoSb, Co₂P, Zr₂Co, HfCo₂, FeGe, FeSi and Cr₃Si lay about 0.1 to 0.2 eV per atom above measured ones, but those of Pt's alloys with Cr or Fe (CrPt₃, FePt, FePt₃ and Fe₃Pt) lay about as far below.", "r²SCAN can give a metal moments that are too large, or that the real one lacks, and can choose the wrong order."], "structure": {"cell": {"a": 4.095, "c": 5.83}, "sites": [["Fe", "1a", 0, 0, 0], ["Fe", "1d", 0.5, 0.5, 0.5], ["Fe", "4i", 0, 0.5, 0.262], ["Co", "1b", 0, 0, 0.5], ["Pt", "1c", 0.5, 0.5, 0]], "relaxed_in": "r²SCAN", "before_relaxation": {"source": "a calculated one from the Open Quantum Materials Database", "space_group": "P4/mmm", "cell": {"a": 4.086, "c": 5.797}, "sites": [["Fe", "1a", 0, 0, 0], ["Fe", "1d", 0.5, 0.5, 0.5], ["Fe", "4i", 0, 0.5, 0.2636], ["Co", "1b", 0, 0, 0.5], ["Pt", "1c", 0.5, 0.5, 0]]}}, "values": {"formation_energy_eV_per_atom": -0.161, "energy_above_hull_meV_per_atom": 15, "cohesive_energy_eV_per_atom": 4.96, "band_gap_eV": 0.0, "states_at_fermi_level_per_eV_per_atom": 0.39, "unenhanced_sommerfeld_coefficient_mJ_per_K2_per_mol_of_atoms": 0.92, "density_g_per_cm3": 10.01, "volume_Å3_per_atom": 12.22, "magnetic_order": "ferromagnetic", "kind_of_order_is_decided_in_this_method": true, "net_moment_μB_per_formula_unit": 19.22, "formation_energy_with_spin_orbit_eV_per_atom": -0.161, "band_gap_with_spin_orbit_eV": 0.0, "states_at_fermi_level_with_spin_orbit_per_eV_per_atom": 0.39, "dimensions_of_bonding": 3, "is_polar": false, "nearest_neighbours_Å": {"Fe–Co": 2.47, "Fe–Fe": 2.47, "Fe–Pt": 2.55}, "neighbours": {"Fe1": "8 Fe at 2.55 Å, 4 Pt at 2.90 Å and 2 Co at 2.91 Å", "Fe2": "8 Fe at 2.47 Å, 4 Co at 2.90 Å and 2 Pt at 2.91 Å", "Fe3": "9 Fe at 2.47 to 2.90 Å, 2 Co at 2.47 Å and 2 Pt at 2.55 Å", "Co": "14 Fe (8 at 2.47, 4 at 2.90 and 2 at 2.91 Å)", "Pt": "14 Fe (8 at 2.55, 4 at 2.90 and 2 at 2.91 Å)"}, "lowest_mixture_of_other_formulas": [{"formula": "Fe5Pt", "space_group": "Cmmm", "share_of_atoms": 0.643, "formation_energy_eV_per_atom": -0.16, "structure_is_from": "Alexandria"}, {"formula": "Fe9Co7", "space_group": "Pm-3m", "share_of_atoms": 0.286, "formation_energy_eV_per_atom": -0.205, "structure_is_from": "the Materials Project"}, {"formula": "Fe3Pt", "space_group": "Pm-3n", "share_of_atoms": 0.071, "formation_energy_eV_per_atom": -0.207, "structure_is_from": "Alexandria"}], "energy_above_that_mixture_meV_per_atom": 15}, "notes_on_the_results": {"notes": ["The Fe₃Pt in the mixture lies 52 meV per atom below a measured form, which is in space group Pm-3m (COD 1523353).", "The relaxed crystal is itself among the listed phases, one from OQMD."]}, "run_times": {"relaxation_and_ground_state": ["The learned potential PET-OMat, first guess at the structure, which DFT may not use (8 atoms): 13 s on 4 vCPUs (Intel Xeon).", "r²SCAN single point, 15 runs: from 6 s (8 atoms, 360 k-points, light settings) to 26 s (16 atoms, 196 k-points, spin-polarised, light settings) on 4 vCPUs (AMD EPYC), summing to 3.5 min.", "r²SCAN single point, 7 runs (16 atoms, spin-polarised): from 11 s (180 k-points, light settings) to 26 s (200 k-points, light settings) on 16 vCPUs (AMD EPYC), summing to 1.8 min.", "r²SCAN relaxation, 4 runs (spin-polarised): from 9 s (8 atoms, 392 k-points, 2 steps) to 37 s (16 atoms, 196 k-points, 8 steps) on 16 vCPUs (AMD EPYC), summing to 82 s.", "r²SCAN single point, 4 runs (8 atoms, 360 k-points, spin-polarised, light settings): 35 s to 3.7 min each on 4 vCPUs (AMD EPYC), summing to 5.5 min.", "r²SCAN single point with band energies (8 atoms, 864 k-points, bands at 205 k-points, spin-polarised): 15 s on 16 vCPUs (AMD EPYC).", "r²SCAN single point with density of states (8 atoms, 245 k-points, 1,960-point k-mesh for the density of states, spin-polarised): 12 s on 16 vCPUs (AMD EPYC).", "r²SCAN+SOC single point with density of states (8 atoms, 245 k-points, 1,960-point k-mesh for the density of states): 36 s on 16 vCPUs (AMD EPYC).", "Together these used 1.7 vCPU-hours."]}}